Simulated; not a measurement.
{"formula": "C12H12BrNO5", "space_group": "P2_1", "property": "refractive index and optical absorption", "method": {"name": "r²SCAN+rVV10 by independent particles, moved to HSE06's gap, without excitons, local fields, phonons or spin–orbit coupling", "program": "dft", "known_error": "In our tests on three crystals of molecules or rare-gas atoms the refractive index was 6 to 9% too high, partly because their relaxed cells are denser than the measured ones."}, "notes": ["Local fields, which are strong in a molecule or a molecular ion, would lower the index most along its bonds, and can halve the birefringence, though they hardly changed a carbonate's.", "The onsets rest on HSE06's gap, which is too narrow in such crystals, and leave out excitons, which lower a real edge and so take back much of that error, or reverse it. In our two tests, that gap lay 0.3 and 0.4 eV above the measured edge of absorption.", "Coordinates of k are in the reciprocal axes of the conventional cell.", "The remaining notes are on the crystal's structure and ground state.", "In a crystal of molecules, the gap in r²SCAN+rVV10 was typically 35 to 45% narrower than by G₀W₀ in our tests."], "values": {"refractive_index_at_long_wavelengths": 1.81, "electronic_permittivity": 3.29, "refractive_index_at_589_nm": 1.92, "refractive_index_at_589_nm_by_polarisation": {"perpendicular to the ab plane": 1.68, "along b": 1.84, "along a": 2.2}, "birefringence_at_long_wavelengths": 0.348, "birefringence_at_589_nm": 0.515, "abbe_number": 7.5, "onset_of_direct_absorption_at_1_per_μm_eV": 3.22, "onset_above_band_gap_eV": 0.01, "onset_of_direct_absorption_at_10_per_μm_eV": 3.22, "direct_absorption_at_589_nm_per_μm": 0, "efficiency_of_an_ideal_solar_cell_0.5_μm_thick_by_direct_absorption_percent": 2.3}, "structure": {"cell": {"a": 11.19, "b": 5.263, "c": 11.081, "beta": 108.09}, "sites": [["C", "2a", 0.0217, -0.0173, 0.179], ["C", "2a", 0.0737, 0.2087, 0.2366], ["C", "2a", 0.0776, 0.8449, 0.1038], ["C", "2a", 0.1338, 0.8543, 0.5393], ["C", "2a", 0.1852, 0.2938, 0.2208], ["C", "2a", 0.1877, 0.9338, 0.087], ["C", "2a", 0.2288, 0.7208, 0.4903], ["C", "2a", 0.245, 0.1571, 0.1473], ["C", "2a", 0.3616, 0.2322, 0.127], ["C", "2a", 0.4052, 0.9809, 0.5798], ["C", "2a", 0.4538, 0.3813, 0.1996], ["C", "2a", 0.4637, 0.5, 0.3252], ["H", "2a", 0.0272, 0.3189, 0.2914], ["H", "2a", 0.0343, 0.6719, 0.0581], ["H", "2a", 0.0393, 0.8131, 0.4763], ["H", "2a", 0.1413, 0.7875, 0.6345], ["H", "2a", 0.1479, 0.0592, 0.5422], ["H", "2a", 0.216, 0.5156, 0.4855], ["H", "2a", 0.2233, 0.4736, 0.2624], ["H", "2a", 0.2291, 0.7947, 0.3984], ["H", "2a", 0.2319, 0.8288, 0.028], ["H", "2a", 0.3778, 0.1528, 0.043], ["H", "2a", 0.4043, 0.3875, 0.3673], ["H", "2a", 0.4974, 0.8595, 0.3474], ["O", "2a", 0.3558, 0.7515, 0.578], ["O", "2a", 0.3565, 0.1567, 0.5118], ["O", "2a", 0.3691, 0.1051, 0.7928], ["O", "2a", 0.4227, 0.755, 0.3157], ["O", "2a", 0.4292, 0.8175, 0.9392], ["N", "2a", 0.4418, 0.9356, 0.8486], ["Br", "2a", 0.1314, 0.3596, 0.8037]], "relaxed_in": "r²SCAN+rVV10", "starting_structure": "a measured one from the Crystallography Open Database"}, "ground_state": {"method": "r²SCAN+rVV10", "program": "dft", "energy_above_hull_meV_per_atom": 368, "magnetic_order": "none"}, "notes_on_the_results": {"notes": ["Every transition is moved up by 0.76 eV, which makes the least direct gap 3.22 eV, as in HSE06. That is also its band gap, to within 0.02 eV.", "The transition across r²SCAN+rVV10's least direct gap, at a point near k = (0, 0.42, 0.05), is allowed: its Kane energy 2|p|²/m is 1.32 eV, as a mean over polarisations. That is summed over the 2 transitions within about 0.03 eV of the lowest. Another strong transition lies only 0.05 eV higher, and isn't counted.", "Some polarisation reaches 1 per μm at 3.22 eV, and at 3.33 eV all of them do, a spread of 0.12 eV. The first polarisation lies along a and the last perpendicular to the ab plane, 90° apart.", "Up to 10 eV, the mean ε₂, smoothed by 0.1 eV, has 7 peaks, of which the lowest in energy and the most prominent are 6.6 at 3.4 eV, 2.8 at 5.3 eV, 2.2 at 6.0 eV and 2.5 at 9.4 eV.", "The remaining notes are on the crystal's structure and ground state.", "Its volume ends 6% smaller than in the measured structure from which it began. The calculation leaves out thermal and zero-point expansion."]}, "run_times": {"this_property": ["HSE06 single point with band energies (62 atoms, 20 k-points, bands at 6 k-points): 51 s on 32 vCPUs (Intel Xeon).", "r²SCAN+rVV10 single point with independent-particle optics (62 atoms, 32 k-points, 16-point k-mesh for the optics, 252 bands, k·p interpolation between the k-points): 40 s on 16 vCPUs (Intel Xeon).", "r²SCAN+rVV10 single point with independent-particle optics (62 atoms, 32 k-points, 1 k-point for the optics, 81 empty bands): 47 s on 16 vCPUs (Intel Xeon).", "Together these used 50 vCPU-minutes."]}}